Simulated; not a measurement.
{"formula": "KCeCu2Cl8", "space_group": "P-1", "property": "electric field gradients and quadrupole couplings", "method": {"name": "r²SCAN+U (U = 1 eV on Ce)", "program": "dft", "known_error": "In our tests on 74 crystals, none a known magnet or with a U, 83 quadrupole couplings lay typically 10% from the measured ones, but small ones can be far off, and in four salts with nearly degenerate d orbitals Fe's Mössbauer splittings were mostly 1.6 to 3 times too large."}, "notes": ["The gradients are for atoms at rest. Vzz is the tensor's principal value of largest size. A coupling is the size of eQVzz/h, for the isotope's tabulated quadrupole moment Q (Stone, IAEA, INDC(NDS)-0833, 2021). A site's number counts its element's sites in the structure's order.", "Spin–orbit coupling is left out, which can move the gradients at and beside Ce. In our tests it moved some heavy elements' by next to nothing, and Bi's in Bi₂Se₃ by over half.", "The gradients are those of the magnetic state, whose order, uneven filling of the orbitals or slight distortion can give a site a gradient or an asymmetry that the structure's symmetry forbids. Where it makes a site's atoms differ, the largest is given. An NQR line leaves out the hyperfine field of that order, which would split it.", "The remaining notes are on the crystal's structure and ground state.", "r²SCAN binds monovalent Cu in halides too weakly against divalent Cu and the metal, by 0.3 to 0.5 eV for each Cu atom in our tests against measurement. So it makes the real CuCl, CuBr and CuI unstable, and halides with less Cu too stable.", "r²SCAN+U can choose the wrong magnetic order, or give one to a crystal that really has none."], "caution": "Some of these results are doubtful; see the notes after them.", "structure": {"cell": {"a": 6.251, "b": 6.757, "c": 8.854, "alpha": 70.37, "beta": 80.41, "gamma": 81.95}, "sites": [["K", "1a", 0, 0, 0], ["Ce", "1g", 0, 0.5, 0.5], ["Cu", "2i", 0.4673, 0.5282, 0.8289], ["Cl", "2i", 0.1102, 0.488, 0.7859], ["Cl", "2i", 0.1378, 0.8647, 0.3466], ["Cl", "2i", 0.387, 0.3064, 0.4255], ["Cl", "2i", 0.4809, 0.7631, 0.9617]], "relaxed_in": "r²SCAN+U (U = 1 eV on Ce)", "starting_structure": "a calculated one from the Alexandria database"}, "values": {"sites": {"K": {"Vzz_1e21_V_per_m2": -1.55, "asymmetry": 0.26, "isotope": "39K", "quadrupole_coupling_size_MHz": 2.26, "highest_NQR_line_MHz": 1.14}, "Ce": {"Vzz_1e21_V_per_m2": null}, "Cu": {"Vzz_1e21_V_per_m2": -8.38, "asymmetry": 0.2, "Vzz_axis": "at 80° to its shortest bond (to Cl)", "isotope": "63Cu", "quadrupole_coupling_size_MHz": 44.6, "highest_NQR_line_MHz": 22.4}, "Cl1": {"Vzz_1e21_V_per_m2": 7.06, "asymmetry": 0.43, "isotope": "35Cl", "quadrupole_coupling_size_MHz": 13.9, "highest_NQR_line_MHz": 7.18}, "Cl2": {"Vzz_1e21_V_per_m2": 3.74, "asymmetry": 0.27, "isotope": "35Cl", "quadrupole_coupling_size_MHz": 7.38, "highest_NQR_line_MHz": 3.73}, "Cl3": {"Vzz_1e21_V_per_m2": 8.58, "asymmetry": 0.77, "isotope": "35Cl", "quadrupole_coupling_size_MHz": 16.9, "highest_NQR_line_MHz": 9.27}, "Cl4": {"Vzz_1e21_V_per_m2": -10.4, "asymmetry": 0.86, "isotope": "35Cl", "quadrupole_coupling_size_MHz": 20.5, "highest_NQR_line_MHz": 11.5}}}, "ground_state": {"method": "r²SCAN+U", "program": "dft", "energy_above_hull_meV_per_atom": 94, "magnetic_order": "antiferromagnetic"}, "notes_on_the_results": {"notes": ["In 10²¹ V/m², Vzz comes out as −9.87 (asymmetry 0.53) at Ce. That isn't given as a value, since the f shell may be partly filled, and this calculation can't be relied on for which of its orbitals are filled.", "By Löwdin's projections, Cu's d orbitals hold 9.58 electrons, and dxy + dx²−y² − (dxz + dyz)/2 − dz² is −0.31, with z along the axis of Vzz. These counts move charge from anions to cations, so they compare only between sites with like neighbours, and to about 0.03 electron. A positive imbalance makes Vzz more positive, but uneven p orbitals, which aren't counted, often outweigh it.", "Where the asymmetry is near 1, Vzz's sign and axis say little.", "The remaining notes are on the crystal's structure and ground state.", "The crystal has moments on Cu, which has no U, and in our tests on such compounds the gap in r²SCAN+U was typically a third of HSE06's."]}, "run_times": {"this_property": ["r²SCAN+U single point with electric field gradients (24 atoms, 72 k-points, spin-polarised): 1.9 min on 16 vCPUs (AMD EPYC).", "r²SCAN+U single point (24 atoms, 72 k-points, spin-polarised): 6.3 min on 16 vCPUs (Intel Xeon).", "Together these used 2.2 vCPU-hours."]}}